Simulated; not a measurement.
{"formula": "Y2Au6In", "space_group": "C2/m", "property": "optical response and colour of a metal", "method": {"name": "r²SCAN", "program": "dft", "known_error": "In our tests on 21 metals, its reflectance near 633 nm missed the measured one by 4 percentage points in the median, but by 19 to 28 in copper, TiN and AuAl₂, and in an earlier test by 38 in VN."}, "notes": ["The spectrum is that of independent particles, without local fields or spin–orbit coupling. The free electrons' damping isn't calculated, but taken as 0.1 eV. The transitions between bands are smeared by 0.1 eV, and their lifetimes, which would smooth peaks and dips, are left out.", "A reflectance is a flat surface's at normal incidence, and the colour is that of its mirror reflection in daylight. They and ε are means over polarisations. The film is free-standing and has that mean ε, and the sunlight is AM1.5G. The sphere is far smaller than the wavelength, and a value for a range is a mean over photon energy.", "r²SCAN puts the filled d bands of Au too high, so any transitions from them begin too low, in a true metal by some tenths of an eV.", "The lowest plasmon is taken as the first energy at which ε₁ rises through zero with an ε₂ under 2, or under 5 if that zero is sharp. The strongest peak of energy loss can lie far higher. Over 8 eV ε₁ often grazes zero, so the plasmon can be many eV wide, and another zero could have counted. Its energy hasn't been tested against measurement."], "values": {"unscreened_plasma_energy_of_free_electrons_eV": 4.23, "least_unscreened_plasma_energy_over_polarisations_eV": 3.34, "polarisation_of_plasmon_and_onset": "in the direction in which the crystal conducts best", "lowest_plasmon_eV": 11.23, "interband_onset_eV": null, "reflectance_percent": {"450 nm": 49, "550 nm": 57, "633 nm": 61, "650 nm": 61}, "permittivity_at_633_nm": {"ε1": -7.5, "ε2": 18}, "interband_ε2": {"0.5 eV": 68, "0.75 eV": 53, "1 eV": 43, "1.25 eV": 33, "1.5 eV": 24, "2 eV": 17, "3 eV": 11, "5 eV": 5.8}, "plasmonic_quality_−ε1/ε2_at_633_nm": 0.42, "colour_CIELAB": {"L*": 80, "a*": 1, "b*": 7, "C*": 7}, "sunlight_absorbed_by_an_opaque_piece_percent": 37, "daylight_through_a_10_nm_film_percent": 29, "width_of_hyperbolic_range_eV": 0.0, "absorption_of_a_small_sphere_in_water_um2_per_um3": {"400 to 700 nm": 20, "700 to 1350 nm": 4.8}, "mean_interband_ε2_from_800_to_2500_nm": 42}, "structure": {"cell": {"a": 5.22, "b": 15.708, "c": 5.142, "beta": 119.62}, "sites": [["Y", "4g", 0, 0.1602, 0], ["Au", "4i", 0.3531, 0, 0.1809], ["Au", "8j", 0.1626, 0.33, 0.3264], ["In", "2c", 0, 0, 0.5]], "relaxed_in": "r²SCAN", "starting_structure": "a calculated one from the Alexandria database"}, "ground_state": {"method": "r²SCAN", "program": "dft", "energy_above_hull_meV_per_atom": 61, "magnetic_order": "none"}, "notes_on_the_results": {"notes": ["The free electrons' plasma energy is 4.23 eV (5.1 nearly perpendicular to the ab plane, 4.1 at 5° from a and 3.3 along b). The plasmon is given for light polarised in the direction in which the crystal conducts best. That polarisation's ε₁ first rises through zero at 2.54 eV, but with an ε₂ of 11 that is too damped to count as a plasmon. The lowest zero that is sharp, or has little loss, is the plasmon at 11.23 eV.", "Up to 8 eV, the mean ε₂ of the transitions between bands has a local peak of 7.1 at 5.8 eV. For light polarised in the direction in which the crystal conducts best, the ε₂ of the transitions between bands is already over 1 at 0.3 eV, the lowest energy that is looked at, so no onset is given. A clear window, in which it stays under 1 just above the plasmon, is looked for only where the plasmon lies under 5 eV.", "At 633 nm, depending on the polarisation, the reflectance runs from 57 to 67%, a contrast of 10 points.", "The absorption of a small sphere of it in water has no strong, clear peak between 0.5 and 5 eV, but rises to 70 μm² per μm³ by 5 eV. The sphere's plasmon needs ε₁ near −3.5 and a small ε₂.", "From 5.63 eV to 6.19 eV, ε₁ is negative for one polarisation and positive for another, and that is the widest of several such stretches. But to count as hyperbolic it has to be larger in size than ε₂ in both, and no such range is 0.05 eV wide. Within that stretch it comes nearest at 5.77 eV, where ε is −0.75 + 7.6i at 9° from c and 0.73 + 7.5i nearly perpendicular to the bc plane."]}, "run_times": {"this_property": ["r²SCAN single point with independent-particle optics (9 atoms, 324 k-points, 138 bands, k·p interpolation between the k-points): 2.6 min on 4 vCPUs (Intel Xeon)."]}}